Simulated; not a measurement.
{"formula": "AuI", "space_group": "P4_2/ncm", "property": "surface energy and band edges", "of": {"face": "(0 0 1)", "termination": "I, with 2 Au at 2.16 Å beneath it as cut"}, "method": {"name": "r²SCAN+rVV10 on a slab, with HSE06 for the band edges that are marked so", "program": "dft", "known_error": "In our tests on ten faces, ionisation energies were on average 0.4 eV off in HSE06 and 0.8 in r²SCAN, and up to 1.1 and 1.7 too low (MgO), and seven faces' affinities 0.3 and 0.4 eV off on average, and up to 0.9 and 1.2; the surface energy is untested."}, "notes": ["Layers, chains or molecules can stay where the learned potential left them, with forces under the limit, so the outer atoms' moves are unsure.", "The cut breaks no bond between nearest neighbours.", "The slab is bare and stoichiometric. A learned potential (PET-OMat) chose its cut and starting positions, from which r²SCAN+rVV10 relaxed it, with its middle held. A reconstruction may have been missed.", "The remaining notes are on the crystal's structure and ground state.", "In our tests on compounds of Rh, Ir, Pd, Pt or Au with oxygen or a halogen, the gap in r²SCAN+rVV10 was typically 30 to 50% narrower than HSE06's, which may itself be too wide.", "With spin–orbit coupling a gap in r²SCAN+rVV10 is usually too narrow, so it needn't be nearer the real one than the gap without."], "structure": {"origin_choice": 2, "cell": {"a": 4.249, "c": 14.137}, "sites": [["Au", "4c", 0, 0, 0.5], ["I", "4e", 0.25, 0.25, 0.1528]], "relaxed_in": "r²SCAN+rVV10", "starting_structure": "a measured one from the Crystallography Open Database", "slab": {"atoms": 16, "thickness_A": 28.3, "surface_cell": {"a": 4.25, "b": 4.25, "gamma": 90.0}}}, "values": {"surface_energy_J_per_m2": 0.15, "cleavage_energy_meV_per_A2": 18.4, "ionisation_energy_eV": 4.97, "electron_affinity_eV": 3.39, "ionisation_energy_hse06_eV": 5.32, "electron_affinity_hse06_eV": 3.12, "gap_at_face_eV": 1.59, "tensile_surface_stress_averaged_over_directions_N_per_m": 0.0, "outer_atoms_move_out_from_slab_middle_A": {"I": 0.01}}, "ground_state": {"method": "r²SCAN+rVV10", "program": "dft", "energy_above_hull_meV_per_atom": 4, "magnetic_order": "none"}, "notes_on_the_results": {"notes": ["The values leave out spin–orbit coupling, which takes the crystal's gap from 1.59 to 1.38 eV, and can move both band edges."]}, "run_times": {"this_property": ["The learned potential PET-OMat, first guess at the structure, which DFT may not use (8 atoms): 9 s on 4 vCPUs (AMD EPYC).", "The learned potential PET-OMat, screening and relaxations of candidate slabs, 3 runs (at most 128 atoms): from 80 s (1 face) to 6.7 min (13 faces) on 16 vCPUs (AMD EPYC), summing to 9.6 min.", "r²SCAN+rVV10 relaxation in a fixed cell (8 atoms, 16 k-points, cell with vacuum, 4 steps): 19 s on 4 vCPUs (AMD EPYC).", "r²SCAN+rVV10 relaxation in a fixed cell, 5 runs (cell with vacuum): from 8 s (16 atoms, 16 k-points, 2 steps) to 6.0 min (80 atoms, 4 k-points, 15 steps) on 16 vCPUs (AMD EPYC), summing to 12 min.", "r²SCAN+rVV10 single point, 6 runs: from 6 s (8 atoms, 9 k-points, cell with vacuum) to 24 s (16 atoms, 36 k-points) on 4 vCPUs (AMD EPYC), summing to 89 s.", "r²SCAN+rVV10 single point, 7 runs (cell with vacuum): from 19 s (48 atoms, 2 k-points) to 99 s (80 atoms, 6 k-points) on 16 vCPUs (AMD EPYC), summing to 7.1 min.", "r²SCAN+rVV10 single point with band energies, 3 runs (cell with vacuum): from 13 s (16 atoms, 25 k-points, bands at 23 k-points) to 5.0 min (80 atoms, 6 k-points, bands at 14 k-points) on 16 vCPUs (AMD EPYC), summing to 9.8 min.", "r²SCAN+rVV10 single point with band energies (8 atoms, 36 k-points, bands at 1 k-point): 9 s on 4 vCPUs (AMD EPYC).", "HSE06 single point with band energies (8 atoms, 36 k-points, bands at 5 k-points): 25 s on 16 vCPUs (AMD EPYC).", "HSE06 single point, 3 runs (cell with vacuum): from 13 s (8 atoms, 9 k-points) to 2.2 min (48 atoms, 2 k-points) on 16 vCPUs (AMD EPYC), summing to 4.4 min.", "Together these used 12 vCPU-hours.", "These runs were for 3 cuts of its faces together."]}}